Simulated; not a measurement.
{"formula": "Sm2O3", "space_group": "C2/m", "property": "orbital make-up of the electronic states", "method": {"name": "r²SCAN, with Löwdin's projections of the states", "program": "our DFT code", "known_error": "In our tests on 61 crystals, our DFT code and VASP agreed within 0.05 eV on a centre and 1 point on a share nine times in ten, but another choice of orbitals often changes a share by 10 to 60% of itself, and typically moves a centre by 0.1 eV, or by 0.3 for an early metal's d and 0.7 for a metal's p."}, "notes": ["Our DFT code projects the states on free atoms' orbitals, made orthogonal by Löwdin's method, and our own script averages over energy, so counts and shares are approximate.", "A shell's centre is the mean energy of the middle 80% of its filled states, over all its element's atoms, and its marks are the means around their 10% and 90% points. Its count includes its share of the bonds, so a formally empty shell has one too.", "What a shell has below the lowest energy that is counted, as in the 2s bands of N, O and F, is left out, so its count can be short.", "Energies are from the valence-band top, and states are counted down to −12 eV. A shell may have gaps between its marks, so its centre is a mean and needn't be a level. Weight in a distant band can pull a mark far out, and the centre too.", "The shares of the highest filled and the lowest empty state are means over any states that are degenerate with them. Those within 0.3 eV can differ, since a flatter band nearby can outweigh that state.", "The rest of the states lies in shells that aren't named, such as most elements' outer s, or in no orbital, as between the atoms. Most metals' empty p shells aren't projected on, so their neighbours' counts and shares take in part of that weight.", "The d shell of Sm is wide enough to take in part of the neighbours' states, so its weight in the filled states can be too high.", "The remaining notes are on the crystal's structure and ground state.", "A real form can lie above another if it is made at high pressure or temperature. DFT can also misrank two forms, as r²SCAN puts rutile above anatase, and hcp Co above bcc.", "Sm is calculated as trivalent, with its 4f electrons held in the core, so their moment and levels are left out. Its PAW file is pslibrary's, regenerated with an added f projector that was set by agreement with VASP.", "Sm's empty 4f level may really lie below the conduction band, and narrow the gap.", "The gap in r²SCAN is usually too narrow, unless a real 4f level lies inside it."], "caution": "The crystal's structure or ground state is in some doubt; see the notes after the results.", "structure": {"cell": {"a": 14.229, "b": 3.614, "c": 8.856, "beta": 99.91}, "sites": [["Sm", "4i", 0.1348, 0, 0.4879], ["Sm", "4i", 0.1904, 0, 0.1377], ["Sm", "4i", 0.4663, 0, 0.188], ["O", "2a", 0, 0, 0], ["O", "4i", 0.027, 0, 0.6558], ["O", "4i", 0.2964, 0, 0.3743], ["O", "4i", 0.3248, 0, 0.0279], ["O", "4i", 0.3712, 0, 0.7155]], "relaxed_in": "r²SCAN", "starting_structure": "a measured one from the Crystallography Open Database"}, "values": {"filled_shells": {"Sm 5d": {"electrons_per_atom": 1.2, "centre_eV": -1.99, "lower_mark_eV": -2.9, "upper_mark_eV": -0.8}, "O 2p": {"electrons_per_atom": 4.9, "centre_eV": -1.38, "lower_mark_eV": -2.6, "upper_mark_eV": -0.3}}, "shares_within_0.3_eV_of_the_valence_band_top_percent": {"O 2p": 93, "Sm 5d": 3, "the rest": 4}, "shares_within_0.3_eV_of_the_conduction_band_bottom_percent": {"Sm 5d": 81, "O 2p": 14, "the rest": 5}, "shares_of_the_highest_filled_state_percent": {"O 2p": 96, "Sm 5d": 2, "the rest": 2}, "shares_of_the_lowest_empty_state_percent": {"Sm 5d": 76, "O 2p": 15, "the rest": 8}}, "ground_state": {"method": "r²SCAN", "program": "our DFT code", "energy_above_hull_meV_per_atom": 14, "magnetic_order_without_4f_moments": "none"}, "notes_on_the_results": {"notes": ["The remaining notes are on the crystal's structure and ground state.", "The crystal lies 14 meV per atom above another structure of this formula, a measured one (COD 1537836) in space group Ia-3."]}, "run_times": {"this_property": ["Our DFT code, r²SCAN single point with density of states (15 atoms, 147 k-points, 1,792-point k-mesh for the density of states): 61 s on 16 vCPUs (AMD EPYC)."]}}